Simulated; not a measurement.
{"material": "amorphous Hf₅₉La₃₆Mg₅ oxide", "family": "amorphous high-κ oxides", "design": {"base": "Hf", "second": "Mg", "second_percent": 5, "third": "La", "third_percent": 36, "fourth": null, "fourth_percent": 0, "nitrogen": 0}, "nominal_atomic_percent": {"Hf": 21.3, "La": 13.0, "Mg": 1.81, "O": 63.9}, "method": "The learned potential PET-MAD-S 1.6 cooled 6 melts of about 100 atoms (starting temperature 4000 to 4500 K) at 88 to 99 K/ps, with its pressure corrected to DFT's, to 45% of their starting temperature, and then to 300 K in a few ps. r²SCAN+rVV10 then relaxed each glass's atoms and volume at 0 K. Springs kept the hot anions from pairing. So fast a quench leaves more disorder than a real glass has, and the composition may really crystallise or unmix. VASP then calculated the cells in r²SCAN+rVV10 at one k-point, without spin. A cell counts as relaxed if no force is over 0.15 eV/Å. A learned potential proposes how the ions follow a strain or a field, and directions in which it slides are pinned. That can leave one cell's modulus a fifth too high. The moduli are Voigt's averages, an upper bound. Neighbours are counted within 1.32 times the cation's usual distance to its three nearest anions, and their means are over the cations. The mean bond length averages each kind of bond's median. The formation energy is from the elements' crystals and molecules, whose runs had their own cutoff and k-meshes, with no correction. The electrons' responses are plain r²SCAN's. The spectrum is of independent electrons on a finer mesh, with the empty bands raised by HSE06's shift. Tauc's line is fitted where α is 30,000 to 200,000 per cm, and no gap is given where it ends well below the cells' lowest transitions. The index is at 633 nm, from ε∞ in a finite field, with that spectrum's dispersion.", "check_against_measurements": {"summary": "Against measurements on dense films and bulk glasses of oxides and oxynitrides, this method's mean error, and its root-mean-square error in a change, were: density 1% low and 5% (45 cases); Young's modulus 18% low and 21% (29 cases); index 1% high and 3% (34 cases); dielectric constant κ 3% low and 37% (76 cases); Tauc gap 13% low and 23% (31 cases, and 1 with no value). Over amorphous materials of all sorts, they were 1% high and 2% for 50 bond lengths, and 1% high and 13% for 53 coordination numbers. No formation energy or thermal conductivity was compared.", "properties": {"density": {"bar": "met", "least_change_taken_as_resolved": "12%"}, "Young's modulus": {"bar": "missed, with an error in a change of 21% (23% among films), against a bar of 11% and 64% for predicting no change", "least_change_taken_as_resolved": "26%"}, "refractive index": {"bar": "missed, with an error in a change of 4.1% among films, against a bar of 3.5% and 19% for predicting no change", "least_change_taken_as_resolved": "7%"}, "dielectric constant κ": {"bar": "missed, with an error in a change of 37% (45% among films), against a bar of 15% and 90% for predicting no change", "least_change_taken_as_resolved": "57%"}, "Tauc gap": {"bar": "missed, with an error in a change of 23%, against a bar of 9% and 39% for predicting no change", "least_change_taken_as_resolved": "26%"}, "mean bond length": {"bar": "missed, with an error in a change of 2.7% among films, against a bar of 2% and 22% for predicting no change", "least_change_taken_as_resolved": "4%"}, "mean coordination number": {"bar": "missed, with an error in a change of 13% (15% among films), against a bar of 10% and 69% for predicting no change", "least_change_taken_as_resolved": "17%"}}}, "known_limit": "In the comparison with measurements, five of nine films with much La or Zr had a calculated κ of 1.6 to 1.8 times the measured one, though two of LaLuO₃ had a third too little. So a rise in κ that comes from adding either may not be real.", "density_g_per_cm3": {"mean": 7.912, "standard_error": 0.059, "cells": 6}, "youngs_modulus_gpa": {"mean": 113.026, "standard_error": 3.894, "cells": 6}, "refractive_index": {"mean": 2.052, "standard_error": 0.011, "cells": 4}, "static_dielectric_constant": {"mean": 21.478, "standard_error": 0.989, "cells": 4}, "tauc_gap_ev": {"mean": 5.512, "standard_error": 0.006, "cells": 4}, "mean_coordination": {"mean": 6.412, "standard_error": 0.055, "cells": 6}, "mean_bond_length_angstrom": {"mean": 2.248, "standard_error": 0.006, "cells": 6}, "formation_energy_ev_per_atom": {"mean": -3.726, "standard_error": 0.007, "cells": 6}, "reuss_lower_bound_on_youngs_modulus_gpa": 103.34, "neighbours": {"Hf": {"O": {"number": 6.055, "median_distance_angstrom": 2.09}}, "La": {"O": {"number": 7.179, "median_distance_angstrom": 2.485}}, "Mg": {"O": {"number": 5.091, "median_distance_angstrom": 2.038}}, "O": {"Hf": {"number": 2.013, "median_distance_angstrom": 2.09}, "La": {"number": 1.466, "median_distance_angstrom": 2.485}, "Mg": {"number": 0.147, "median_distance_angstrom": 2.038}}}, "spectrum": {"note": "Near and below the gap it includes the defect states that so fast a quench leaves.", "photon_energy_ev": [4.5, 5.0, 5.5, 6.0, 6.5, 7.0, 7.5, 8.0, 8.5], "epsilon_2": [0.0, 0.0, 0.026, 0.391, 1.484, 3.198, 4.448, 4.874, 5.073]}, "notes_on_the_results": {"remarks": ["HSE06's highest filled and lowest empty levels at Γ, which may be a defect's, lie 5.53, 5.34, 5.05, 5.12 eV apart in the cells. It puts the six levels on each side of the gap 1.14 eV further apart, on average, than r²SCAN does.", "Tauc's line is fitted to the cells' mean r²SCAN spectrum of independent electrons, raised by that much, where α is 30,000 to 200,000 cm⁻¹. α first reaches 10,000 cm⁻¹ at 5.70 eV and 100,000 cm⁻¹ at 6.25 eV.", "The cells' own indices are 2.058, 2.038, 2.033, 2.082, and those cells' mean density is 7.907 g/cm³."]}, "run_times": ["melt and quench on the learned potential PET-MAD-S 1.6 (with VASP's single points, to correct its pressure), 6 runs (97 to 103 atoms): 7,594 to 10,497 s each on 4 vCPUs (AMD EPYC).", "r²SCAN+rVV10 relaxation in VASP, 6 runs (97 to 103 atoms): 631 to 6,796 s each on 16 vCPUs (AMD EPYC, Intel Xeon).", "r²SCAN response to a field in VASP, 4 runs (97 to 103 atoms): 2,618 to 6,656 s each on 16 vCPUs (AMD EPYC).", "r²SCAN+rVV10 force constants in VASP, 4 runs (97 to 103 atoms): 955 to 2,442 s each on 16 vCPUs (AMD EPYC, Intel Xeon).", "r²SCAN+rVV10 elastic constants in VASP, 6 runs (97 to 103 atoms): 2,150 to 5,168 s each on 16 vCPUs (AMD EPYC).", "HSE06 levels in VASP, 4 runs (97 to 103 atoms): 310 to 640 s each on 16 vCPUs (AMD EPYC, Intel Xeon).", "r²SCAN optical spectrum in VASP, 4 runs (97 to 103 atoms): 792 to 1,689 s each on 16 vCPUs (AMD EPYC, Intel Xeon)."]}